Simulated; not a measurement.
{"formula": "Ag2W2O7", "space_group": "P-1", "property": "lattice thermal conductivity", "of": {"temperature_K": 600}, "method": {"name": "the phonons' Boltzmann equation with three-phonon, four-phonon and isotope scattering, and wave-like tunnelling between branches, on forces from r²SCAN", "program": "The DFT code, phono3py 4.13 and FourPhonon 1.3, with our own scripts for the force constants", "known_error": "In our tests near 300 K, some in PBEsol, crystals that were too anharmonic for this method or had imaginary modes came out at 0.3 to 4 times the measured value."}, "notes": ["An element's sites are numbered in the order in which the structure lists them.", "Wavevectors q are in the reciprocal axes of the conventional cell.", "The values leave out spin–orbit coupling.", "The remaining notes are on the crystal's structure and ground state.", "r²SCAN puts Cu's and Ag's filled d levels too high, so such a compound's gap is typically 0.8 to 1.5 eV too narrow, and can close."], "caution": "Some of these results are doubtful; see the notes after them.", "values": {"conductivity_W_per_m_K": null}, "structure": {"cell": {"a": 6.014, "b": 7.084, "c": 7.605, "alpha": 72.55, "beta": 85.53, "gamma": 76.52}, "sites": [["Ag", "2i", 0.2212, 0.2132, 0.2452], ["Ag", "2i", 0.2237, 0.835, 0.539], ["W", "2i", 0.2321, 0.2465, 0.7239], ["W", "2i", 0.2254, 0.7906, 0.046], ["O", "2i", 0.0733, 0.7865, 0.2954], ["O", "2i", 0.1075, 0.1426, 1.0018], ["O", "2i", 0.1654, 0.5052, 0.6983], ["O", "2i", 0.2771, 0.5361, 0.0686], ["O", "2i", 0.2987, 0.9016, 0.8046], ["O", "2i", 0.3424, 0.2271, 0.5051], ["O", "2i", 0.482, 0.816, 0.1536]], "relaxed_in": "r²SCAN", "starting_structure": "a measured one from the Crystallography Open Database"}, "ground_state": {"method": "r²SCAN", "program": "dft", "energy_above_hull_meV_per_atom": 0, "magnetic_order": "none"}, "notes_on_the_results": {"notes": ["The conductivity isn't settled, since at 600 K the calculated widths of its phonons are on average 10.8% of their frequencies, and we trust this perturbation theory only up to 8%. Without four-phonon scattering, whose calculated rates are unsure once they are so high, the mean width would be 6.5%. The fitted force constants give no imaginary phonon.", "The solution itself came to 0.87 W/(m K), as a mean over directions. That and the figures below may be far off, and count as no values. In our tests, crystals that were too anharmonic mostly came out at 0.4 to 0.9 times their measured conductivities, but CuI at 4 times. The force constants were fitted to the forces in 142 randomly displaced supercells, with Born charges found by perturbation theory with r²SCAN.", "By direction, the solution came to 1.00 W/(m K) along a, 0.81 along b and 0.86 along c, and its principal values are 0.68, 0.83 and 1.10. The lowest lies 49° from b.", "The heat capacity is 2.79 MJ/(m³ K). In displacements as large as classical thermal motion's, the cubic forces are 22% of the harmonic ones. The strongest bonds set that figure, which says little of a loosely held atom. Over all the modes, most of which carry little heat, the phonons' widths are on average 10.8% of their frequencies, and would be 6.5% without four-phonon scattering. Four-phonon collisions make 28% of the scattering of those that carry the heat.", "Half of the heat is carried by phonons below 44 cm⁻¹, and nine tenths below 601, in a spectrum that reaches 1001. Half is carried by free paths of over 1.5 nm, in modes that hold 1.7% of the heat capacity. Half is carried by phonons that are faster than 1.8 km/s, and half by those that live longer than 1.1 ps. These medians follow whichever modes still carry the heat, so more scattering can raise them.", "By frequency, in steps of 100 cm⁻¹ from zero, the shares of the heat are 67, 6, 5, 4, 1, 7, 3 and 4%, with 3% above 800. By branch, counted from the lowest at each wavevector, the first 6 carry 20, 24, 5, 4, 3 and 1%, and the other 60 together 43%.", "These are the 8 modes with the largest shares of the heat on this mesh of 343 wavevectors, each with its number of equivalent wavevectors, its frequency, speed and lifetime, and their joint share: branch 2 at q = (0, 1/7, 0), ×2, 11 cm⁻¹, 1.8 km/s, 28 ps, 3.5%; branch 2 at q = (0, 0, 1/7), ×2, 13 cm⁻¹, 2.5 km/s, 9.1 ps, 1.9%; branch 2 at q = (1/7, 0, −1/7), ×2, 21 cm⁻¹, 2.7 km/s, 7.8 ps, 1.9%; branch 2 at q = (1/7, 0, 0), ×2, 15 cm⁻¹, 2.3 km/s, 8.1 ps, 1.9%; branch 1 at q = (1/7, 1/7, 0), ×2, 17 cm⁻¹, 2.4 km/s, 5.7 ps, 1.3%; branch 1 at q = (0, 0, 1/7), ×2, 11 cm⁻¹, 1.8 km/s, 12 ps, 1.3%; branch 3 at q = (1/7, 0, 0), ×2, 33 cm⁻¹, 3.2 km/s, 2.6 ps, 1.2%; branch 1 at q = (1/7, 0, 0), ×2, 12 cm⁻¹, 1.7 km/s, 9.6 ps, 1.2%. The modes nearest Γ also stand for the longer waves that the mesh misses, so their shares, and those of the lowest frequencies, depend on the mesh. The four-phonon rates are sampled at random, so the lifetime and share of a mode that is scattered mostly that way can be far off.", "It would be 24% higher without four-phonon scattering, the same with one isotope of each element, and the same by relaxation times, which treat every collision as resisting the flow. Tunnelling between modes gives 57% of it, or 0.49 W/(m K), which is left out of the shares of the heat above. Our own correction for the longest sound waves, which phono3py's mesh samples poorly, gives 5% of the conductivity. In grains of 100 nm, whose walls scatter every phonon, it is 0.84 W/(m K), or 97% as much. That includes 0.49 W/(m K) of tunnelling, which was calculated again with the walls' scattering added to the modes' widths. Of the heat in those grains, tunnelling aside, half is carried below 50 cm⁻¹ and nine tenths below 607, and the lowest three branches carry 46%. With tunnelling, the conductivity within such a grain is 0.97 W/(m K) along a, 0.78 along b and 0.83 along c. Tunnelling isn't calculated again for the mean values without four-phonon scattering and with one isotope of each element, but is held at 0.49 W/(m K).", "By the fitted force constants, the lowest optical mode at Γ is 39 cm⁻¹, with 93% of its kinetic energy on Ag (74% on Ag1 and 19% on Ag2); and the lowest mode of the waves that double the cell, at q = (0, 1/2, 0), is 22 cm⁻¹, moving the atoms mostly along a, with 48% of its kinetic energy on Ag (24% on Ag1 and 24% on Ag2), 41% on W (22% on W1 and 20% on W2) and 11% on O. Under 40 cm⁻¹ the fit can be off by tens of cm⁻¹, and can hide a weak instability. A mode can be low because its atoms are heavy, so these shares needn't show which atom is held most loosely.", "At 600 K its phonons are strongly damped. Heat then also shifts their frequencies, which is left out, and can change the value by a third or more.", "A separate calculation of its harmonic spectrum, by frozen waves, found no imaginary mode at its own wavevectors.", "The remaining notes are on the crystal's structure and ground state.", "The crystal's relaxation moved far from the starting structure."]}, "run_times": {"this_property": ["Drawing of randomly displaced supercells: 3 s on 4 vCPUs (AMD EPYC).", "r²SCAN single point, 146 runs: from 8 s (88 atoms, 4 k-points) to 58 s (110 atoms, 12 k-points) on 16 vCPUs, summing to 53 min.", "r²SCAN DFPT permittivity and Born charges with their ground state (22 atoms, 60 k-points, further k-points of its own for the field's response): 8 s on one H100 GPU.", "phono3py and FourPhonon, phonon Boltzmann transport with three-phonon scattering and randomly sampled four-phonon processes, after a fit of force constants to given forces (22 atoms, 343 three-phonon q-points): 15 min on 16 vCPUs (AMD EPYC).", "Together these used 18 vCPU-hours and 8 s of an H100."]}}